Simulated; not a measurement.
{"formula": "AgPd4O8", "space_group": "R-3m", "property": "electric field gradients and quadrupole couplings", "method": {"name": "r²SCAN", "program": "dft", "known_error": "In our tests on 74 crystals, none a known magnet or with a U, 83 quadrupole couplings lay typically 10% from the measured ones, but small ones can be far off, and in four salts with nearly degenerate d orbitals Fe's Mössbauer splittings were mostly 1.6 to 3 times too large."}, "notes": ["The gradients are for atoms at rest. Vzz is the tensor's principal value of largest size. A coupling is the size of eQVzz/h, for the isotope's tabulated quadrupole moment Q (Stone, IAEA, INDC(NDS)-0833, 2021). A site's number counts its element's sites in the structure's order.", "The gradients are those of the magnetic state, whose order, uneven filling of the orbitals or slight distortion can give a site a gradient or an asymmetry that the structure's symmetry forbids. Where it makes a site's atoms differ, the largest is given. An NQR line leaves out the hyperfine field of that order, which would split it.", "The remaining notes are on the crystal's structure and ground state.", "Without a U, r²SCAN can turn an insulating oxide or halide with moments into a metal.", "r²SCAN can give a metal moments that are too large, or that the real one lacks, and can choose the wrong order."], "caution": "Some of these results are doubtful; see the notes after them.", "structure": {"cell": {"a": 6.13, "c": 16.773}, "sites": [["Ag", "3a", 0, 0, 0], ["Pd", "3b", 0, 0, 0.5], ["Pd", "9d", 0.5, 0, 0.5], ["O", "6c", 0, 0, 0.2253], ["O", "18h", 0.1582, 0.8418, 0.1054]], "relaxed_in": "r²SCAN", "starting_structure": "a calculated one from the Alexandria database"}, "values": {"sites": {"Ag": {"Vzz_1e21_V_per_m2": -2.89, "asymmetry": 0.0}, "Pd1": {"Vzz_1e21_V_per_m2": null}, "Pd2": {"Vzz_1e21_V_per_m2": null}, "O1": {"Vzz_1e21_V_per_m2": -5.85, "asymmetry": 0.0, "Vzz_axis": "along c", "isotope": "17O", "quadrupole_coupling_size_MHz": 3.62, "highest_NQR_line_MHz": 1.09}, "O2": {"Vzz_1e21_V_per_m2": 3.81, "asymmetry": 0.87, "Vzz_axis": "at right angles to c", "isotope": "17O", "quadrupole_coupling_size_MHz": 2.36, "highest_NQR_line_MHz": 0.637}}}, "ground_state": {"method": "r²SCAN", "program": "dft", "energy_above_hull_meV_per_atom": 87, "magnetic_order": "ferromagnetic"}, "notes_on_the_results": {"notes": ["In 10²¹ V/m², Vzz comes out as −0.87 (asymmetry 0.00) at Pd1 and +3.45 (asymmetry 0.37) at Pd2. That isn't given as a value, since it's what is left of large parts that cancel, on which our codes have disagreed.", "By Löwdin's projections, O1's p orbital along the axis of Vzz holds 1.69 electrons, and the two across it 1.55 each on average; O2's p orbital along the axis of Vzz holds 1.54 electrons, and the two across it 1.65 each on average. These counts move charge from anions to cations, so they compare only between sites with like neighbours, and to about 0.03 electron. In our tests an imbalance of under 0.2 electron followed the gradient poorly.", "At Ag, a coarser mesh of k-points may change the gradient by up to a quarter, or by 0.04 × 10²¹ V/m² where it is small.", "Where the asymmetry is near 1, Vzz's sign and axis say little.", "The remaining notes are on the crystal's structure and ground state.", "The Pd ions lie on a symmetry axis and, by a rough count from the net moment, may have their d level partly filled. Uniform strains that split it led to no clearly lower state, but no run started from a Jahn–Teller distortion that alternates from ion to ion. So r²SCAN could have missed a gap that needs such a distortion, or an order of the orbitals or charges.", "The ground state's Fermi level lies about 0.7 eV above a gap of about 0.5 eV, with 1 electron between them for every 13 atoms."]}, "run_times": {"this_property": ["r²SCAN single point with electric field gradients, 2 runs (13 atoms, spin-polarised): 20 s (448 k-points) and 51 s (11×11×11 k-mesh) on 16 vCPUs (AMD EPYC).", "r²SCAN single point (13 atoms, 8×8×8 k-mesh, spin-polarised): 28 s on 16 vCPUs (AMD EPYC).", "Together these used 26 vCPU-minutes."]}}